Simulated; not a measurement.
{"formula": "WMoNiRu", "space_group": "Pmmm", "property": "Bader charges", "method": {"name": "r²SCAN, with Bader's analysis of the density", "program": "our DFT code", "known_error": "In our tests on over 100 crystals, our DFT code's and VASP's mean charges of an element differed by 0.01 e in the median, and by about 0.3 e at most, in perchlorates, where our DFT code's match a calculation with all the electrons."}, "notes": ["A Bader charge is not an oxidation state: in a salt it's usually smaller, and in an alloy it also counts how the atoms share the space.", "Our own script averages the atoms' charges, and gives any maximum of the density on a bond between two like atoms of a non-metal or metalloid to those atoms.", "Electrons between the atoms, as in an electride, count as an atom's unless the density has a maximum there.", "The values leave out spin–orbit coupling."], "structure": {"cell": {"a": 3.801, "b": 3.802, "c": 3.818}, "sites": [["W", "1a", 0, 0, 0], ["Mo", "1f", 0.5, 0.5, 0], ["Ni", "1g", 0, 0.5, 0.5], ["Ru", "1d", 0.5, 0, 0.5]], "relaxed_in": "r²SCAN", "starting_structure": "a calculated one from the Alexandria database"}, "values": {"mean_charges_e": {"W": 0.53, "Mo": 0.53, "Ni": -0.42, "Ru": -0.64}, "mean_basin_volumes_Å3": {"W": 14.4, "Mo": 13.4, "Ni": 11.8, "Ru": 15.6}}, "ground_state": {"method": "r²SCAN", "program": "our DFT code", "energy_above_hull_meV_per_atom": 56, "magnetic_order": "none"}, "run_times": {"this_property": ["Our DFT code, r²SCAN single point with Bader charges (4 atoms, 3,718 k-points): 47 s on 4 vCPUs (Intel Xeon)."]}}